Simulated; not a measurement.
{"formula": "AgCdInS3", "space_group": "Cm", "property": "point defect", "of": {"defect": "Gd on Cd's site"}, "method": {"name": "r²SCAN+rVV10 supercell at one k-point, searched from several starting structures in PBEsol, corrected for its size, and set against HSE06's band edges, with the 4f electrons of Gd held in the core, as many as Gd³⁺ has", "program": "VASP 6.6.1, with our DFT code for the band edges and the permittivity, and pydefect 0.10.1 for the correction", "known_error": "This sort of defect wasn't checked systematically, but donors' levels deeper than 0.1 eV were 0.4 eV from measured ones on average, and anion vacancies' 0.6 eV; any level at which the 4f shell of Gd gains or loses an electron is missing, and so is any charge that needs one; formation energies were 0.5 eV off for Schottky and Frenkel pairs, nearly all in halides, and a like calculation of neutral oxygen vacancies was 0.8 eV off."}, "notes": ["Charges from +1 to −1 were calculated, in a supercell of 48 atoms whose images lie 10.0 Å apart. There, at one mean-value k-point, away from Γ, VASP relaxed nine defect structures with PBEsol, and then, with r²SCAN+rVV10, the best at each charge that the defect held. A relaxation stops, often at its first step in the second functional, once it is predicted to gain under 4 meV more in the first or 8 meV in the second, and that gain is counted. One that runs out of steps may have up to 50 meV left. The size correction (after Kumagai and Oba) uses a static permittivity of 9.2 to 10.3 by axis.", "Only the nearest neighbours are listed, so longer bonds may be left out.", "The remaining notes are on the crystal's structure and ground state.", "r²SCAN+rVV10 puts Cu's and Ag's filled d levels too high, so such a compound's gap is typically 0.6 to 1.1 eV too narrow, and can close."], "caution": "Some of these results are doubtful; see the notes after them.", "values": {"stable_charges": null, "transition_levels": null, "formation_energy_with_fermi_level_at_valence_band_top_eV": null, "formation_energy_with_fermi_level_in_mid_gap_eV": null}, "structure": {"cell": {"a": 13.647, "b": 4.076, "c": 5.87, "beta": 115.59}, "sites": [["Ag", "2a", 0, 0, 0], ["Cd", "2a", 0.3358, 0, 0.3373], ["In", "2a", 0.6627, 0, 0.6511], ["S", "2a", 0.167, 0, 0.9073], ["S", "2a", 0.5004, 0, 0.2547], ["S", "2a", 0.829, 0, 0.5848]], "relaxed_in": "r²SCAN+rVV10", "starting_structure": "a calculated one, made by putting other elements into a structure from the Materials Project or the Crystallography Open Database and relaxing it with the learned potential PET-OMat"}, "ground_state": {"method": "r²SCAN+rVV10", "program": "our DFT code", "energy_above_hull_meV_per_atom": 20, "magnetic_order": "none"}, "notes_on_the_results": {"notes": ["The band edges are HSE06's, by our DFT code, 1.3 eV apart. Aligned by the mean electrostatic potential, HSE06's valence-band top lies 0.46 eV below r²SCAN+rVV10's, and its conduction-band bottom 0.24 eV above r²SCAN+rVV10's, whose gap is 0.55 eV with the supercell's settings. Unless it is said below, a deep level stays put while those edges move, so its depth changes by that edge's shift.", "The defect's levels aren't settled, since at a charge of −1 the whole cell rearranged. Started from the same rearrangement, the perfect supercell gains nothing that matters in PBEsol, so the rearrangement is the defect's own, and reaches too far for this cell.", "The study goes on without counting those runs of the defect, so none of the numbers below is settled. That leaves no calculated state at a charge of −1, though one there may be stable. It may lie far lower, so any formation energy below may be far too high, and any charge beyond those that were calculated is a guess. As the Fermi level rises through the gap, the defect's charge goes from +1 to 0. (+1/0) is shallow: no deeper state of its electron was found, and a hydrogen-like model with a calculated band mass of 0.15 free-electron masses binds it by roughly 0.022 eV.", "At a charge of +1, it has 4 S at 2.60 to 2.67 Å, where Cd had 4 S at 2.49 to 2.58 Å.", "Formation energy, not settled: 1.13 eV with the Fermi level in mid-gap (0.50 eV at the valence-band top and 1.73 eV at the conduction-band bottom), under the conditions of growth that favour the defect most, with chemical potentials, counted from the elements at 0 K, of −5.50 eV for Gd and −1.25 eV for Cd, in equilibrium with elemental Ag, solid Ag₂S from the Materials Project, solid CdS from the Materials Project and solid Gd₂S₃ from the Materials Project. These energies put the crystal 20 meV per atom above its competing phases of other formulas, which is within the functional's error, so it is taken as level with them, which narrows the chemical potentials' range or fixes them.", "The 4f electrons of Gd are held in the core, so any band edge, level or trapping that they would bring is left out. At a charge of −1 the extra electrons spread widely from each of the search's usual starting structures that settled in PBEsol, whose conduction band lies too low. So three distorted starting structures were relaxed again at a k-point where that band lies 0.31 eV higher. The lowest structure that kept those electrons localised was relaxed in r²SCAN+rVV10 at the usual k-point, but gave no such state there. A DX centre isn't ruled out.", "These further numbers aren't settled. A state at a charge of −1 isn't counted, since the whole cell rearranged. If it is counted, then by r²SCAN+rVV10's own states, at +1 and −1, the uncounted state at a charge of −1 misses being stable by 0.77 eV."]}, "run_times": {"this_property": ["Our DFT code, r²SCAN single point, 2 runs (6 atoms): 6 s (64 k-points) and 18 s (243 k-points) on 4 vCPUs (Intel Xeon).", "Our DFT code, r²SCAN single point with band energies, 2 runs (6 atoms, 144 k-points): 10 s (bands at 10 k-points) and 29 s (bands at 283 k-points) on 4 vCPUs (Intel Xeon).", "Our DFT code, HSE06 single point with band energies (6 atoms, 135 k-points, bands at 1 k-point): 2.4 min on 16 vCPUs (Intel Xeon).", "Our DFT code, r²SCAN single point with band energies (6 atoms, 135 k-points, bands at 4 k-points): 5 s on 4 vCPUs (Intel Xeon 6975P-C).", "Our DFT code, r²SCAN DFPT Γ-point phonons, permittivity and Born charges with their ground state (6 atoms, 243 k-points, further k-points of its own for the field's response): 7 s on one H100 GPU.", "pydefect, finite-size charge corrections, 12 runs: 2 to 4 s each on 4 vCPUs, summing to 35 s.", "Its runs, timed or not, include those on the perfect crystal, and any on an element, but not those behind its hull of competing phases."]}}